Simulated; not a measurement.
{"formula": "GeIrSe", "space_group": "P2_1/c", "property": "spin–orbit splittings at the band edges", "method": {"name": "r²SCAN with spin–orbit coupling", "program": "dft", "known_error": "In our tests on 11 semiconductors with no atom heavier than tellurium, r²SCAN's split-off energies were typically 5% under the measured ones (in Carrier and Wei, arXiv:cond-mat/0403409), while its gaps are usually too narrow, and its spin splittings have had only one test against measurement (Sakano et al., arXiv:1205.3005)."}, "notes": ["The bands, and so the gap, were made self-consistent with spin–orbit coupling, with no atom moved.", "The crystal has an inversion, which with time reversal keeps every level twofold, so no band's spins are split.", "Coordinates of k are in the reciprocal axes of the conventional cell."], "values": {"r²SCAN_gap_without_the_coupling_eV": 1.0, "r²SCAN_gap_with_the_coupling_eV": 0.99, "valence_top_at": "zone-boundary point k = (0.5, 0, 0)", "conduction_bottom_at": "near k = (0.14, 0.41, −0.43)", "valence_spin_splitting_meV": 0, "valence_spin_splitting_coefficient_α_eV_Å": 0, "conduction_spin_splitting_meV": 0, "conduction_spin_splitting_coefficient_α_eV_Å": 0}, "structure": {"cell": {"a": 6.155, "b": 6.15, "c": 6.263, "beta": 113.4}, "sites": [["Ge", "4e", 0.1551, 0.1416, 0.3257], ["Ir", "4e", 0.2286, 0.0035, 0.7089], ["Se", "4e", 0.3405, 0.6194, 0.6319]], "relaxed_in": "r²SCAN", "starting_structure": "a guess, made by putting other elements into another crystal's structure, and relaxing or resizing it with learned potentials"}, "ground_state": {"method": "r²SCAN", "program": "dft", "energy_above_hull_meV_per_atom": 0, "magnetic_order": "none"}, "notes_on_the_results": {"notes": ["Without the coupling, neither edge is a threefold level that lies clear of the other bands, so no split-off energy is given.", "The remaining notes are on the crystal's structure and ground state.", "An estimate puts this formula's other structure higher. It rests on a stored DFT result in the DFT code's r²SCAN+rVV10, shifted by a fit to the scale of the DFT code's r²SCAN. Only the shift depends on a structure that a learned potential relaxed.", "At its size, the gap in r²SCAN is typically 20 to 40% too narrow, by our tests, and can be under half the real one."]}, "run_times": {"this_property": ["r²SCAN+SOC single point with band energies (12 atoms, 48 k-points, with a search for the band edges over many further k-points): 17 s on 16 vCPUs (Intel Xeon)."]}}